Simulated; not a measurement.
{"material": "amorphous Hf₀.₉Mg₀.₁O₁.₆₃N₀.₁₈ on 4H-SiC", "family": "amorphous insulators on GaN and silicon carbide", "design": {"channel": "4H-SiC", "host": "Hf", "guest": "Mg", "share": 0.1, "nitrogen": 0.1}, "what": "one cell of amorphous Hf₀.₉Mg₀.₁O₁.₆₃N₀.₁₈", "formula": "Hf33Mg4N6O61", "method": "Quenched from the melt with the learned potential PET-MAD, which also gave the vibrations, and relaxed with its cell in r²SCAN (our DFT code). The gap with vibrations is from one snapshot, so its difference from the gap at rest is noisy. A gap is at Γ. It passes over one filled level for every 20 anions, and up to as many empty ones that are spread over fewer than ten atoms. The optical permittivity is from r²SCAN in VASP.", "check_against_measurements": {"summary": "Barriers for holes were compared with 18 photoemission values from three groups, mostly of simple oxides on GaN. A change of insulator within one group's values was 0.63 eV off, against 1.03 eV for predicting no change, but among the metal oxides alone it was hardly better than predicting no change. Barriers for electrons failed the same check (1.6 eV off, no better than no change), and oxynitrides, the interface's own dipole and the other properties are unchecked.", "properties": {"barrier for holes": {"bar": "missed, with an error in a change of 0.63 eV, where 0.5 was allowed and predicting no change gives 1.03", "least_change_taken_as_resolved": "0.65 eV"}}, "failed": {"barrier for electrons": "an error in a change of 1.63 eV, against a bar of 0.50 and 1.60 for predicting no change"}}, "known_limit": "Against 12 measured cases on GaN and SiC, ten of this method's conduction edges were within about 0.8 eV, as often high as low. MgO's was about 3 eV too low, and that of an oxide of Al and Ti 1.5 eV too high. So a change in the barrier for electrons between insulators was no better than predicting none.", "caveats": ["By our own rule, a cell is partly crystallised if its cations' strongest Bragg peak is over half a perfect crystal's. Glassy ones have 0.15 to 0.4 of it, and some lie between.", "The hybrid's gaps of these glasses can miss those of real films by about 2 eV either way. Silica's is 9.9 eV against a measured 8.9 (Afanas'ev and Stesmans, 2000), and MgO's barriers on GaN are 2.3 eV for holes and 0.1 for electrons, against a measured 1.2 and 2.8 (Supardan and colleagues, 2019)."], "quench_ps": 13.8, "partly_crystallised": false, "density_g_cm3": 8.515, "optical_permittivity_zz": 4.122, "gap_ev": {"r2scan": 4.237, "hse06": 5.211, "dielectric_dependent_pbe0": 5.901, "dielectric_dependent_pbe0_with_vibrations": 5.7}, "cations": {"Hf": {"anions_around": 6.182, "median_bond_angstrom": 2.098}, "Mg": {"anions_around": 4.75, "median_bond_angstrom": 2.038}}, "largest_force_left_ev_angstrom": 0.058, "structure_from_learned_potential": {"lattice_angstrom": [[11.123, 0.0, 0.0], [0.0, 11.123, 0.0], [0.0, 0.0, 11.123]], "sites_fractional": [["Hf", 0.6527, 0.6736, 0.2121], ["O", 0.2062, 0.7087, 0.8603], ["O", 0.8515, 0.4635, 0.4907], ["Hf", 0.9199, 0.484, 0.7816], ["O", 0.5855, 0.5184, 0.6093], ["O", 0.8071, 0.6248, 0.072], ["O", 0.762, 0.8976, 0.0654], ["Mg", 0.3646, 0.5983, 0.2468], ["O", 0.61, 0.0734, 0.8922], ["O", 0.8703, 0.2268, 0.4455], ["O", 0.3966, 0.8998, 0.4137], ["O", 0.1256, 0.3639, 0.5037], ["O", 0.7655, 0.0833, 0.7233], ["O", 0.4425, 0.6512, 0.7862], ["Hf", 0.6733, 0.5119, 0.4435], ["Hf", 0.0852, 0.8107, 0.2596], ["Mg", 0.1544, 0.4493, 0.6516], ["O", 0.3086, 0.4619, 0.7327], ["Hf", 0.6464, 0.4394, 0.7649], ["Hf", 0.1025, 0.2026, 0.8757], ["O", 0.8819, 0.7649, 0.2451], ["Hf", 0.4592, 0.6488, 0.9711], ["Hf", 0.9281, 0.0033, 0.7737], ["O", 0.0642, 0.4525, 0.0912], ["N", 0.3101, 0.2052, 0.2357], ["O", 0.5915, 0.74, 0.0516], ["O", 0.274, 0.4445, 0.2505], ["Hf", 0.4984, 0.2589, 0.5408], ["O", 0.4746, 0.2789, 0.0105], ["O", 0.072, 0.1984, 0.0627], ["O", 0.9591, 0.9772, 0.353], ["O", 0.7581, 0.5903, 0.7699], ["Hf", 0.3652, 0.3362, 0.8581], ["Hf", 0.3096, 0.0534, 0.364], ["O", 0.6374, 0.3262, 0.4331], ["Hf", 0.8093, 0.9367, 0.2434], ["N", 0.9099, 0.8335, 0.6501], ["O", 0.2727, 0.4464, 0.9791], ["Hf", 0.037, 0.0958, 0.2019], ["Hf", 0.2671, 0.3318, 0.3938], ["O", 0.4, 0.7462, 0.5952], ["Hf", 0.1638, 0.5917, 0.9997], ["Hf", 0.3463, 0.8087, 0.7619], ["Hf", 0.9772, 0.361, 0.3994], ["Mg", 0.7523, 0.1883, 0.8758], ["O", 0.6648, 0.8552, 0.8091], ["Hf", 0.5729, 0.9515, 0.4235], ["N", 0.4002, 0.9847, 0.7175], ["O", 0.1752, 0.9786, 0.2566], ["Hf", 0.0511, 0.7356, 0.7598], ["Hf", 0.4709, 0.1617, 0.1597], ["Hf", 0.9415, 0.6334, 0.4909], ["Hf", 0.2593, 0.077, 0.6569], ["O", 0.1799, 0.8232, 0.6623], ["O", 0.4931, 0.0951, 0.3328], ["O", 0.0548, 0.6884, 0.1178], ["O", 0.7194, 0.0481, 0.361], ["O", 0.9241, 0.1439, 0.8852], ["O", 0.4323, 0.8318, 0.9233], ["O", 0.1896, 0.9856, 0.5024], ["O", 0.5796, 0.0985, 0.5588], ["O", 0.0939, 0.2531, 0.2959], ["N", 0.3294, 0.1802, 0.5031], ["O", 0.7261, 0.3603, 0.93], ["O", 0.7963, 0.3479, 0.7129], ["O", 0.4949, 0.9989, 0.1078], ["O", 0.8541, 0.1153, 0.1909], ["Hf", 0.4018, 0.5623, 0.6178], ["O", 0.249, 0.7323, 0.3022], ["O", 0.9941, 0.6082, 0.8976], ["Mg", 0.8351, 0.2012, 0.6117], ["O", 0.7633, 0.6718, 0.5095], ["O", 0.6512, 0.8402, 0.2948], ["O", 0.8735, 0.3567, 0.2402], ["O", 0.3161, 0.6553, 0.0777], ["O", 0.5167, 0.3043, 0.7194], ["O", 0.623, 0.268, 0.1851], ["O", 0.1188, 0.0431, 0.7892], ["O", 0.9723, 0.0809, 0.6157], ["O", 0.5206, 0.474, 0.8989], ["O", 0.7541, 0.5422, 0.2804], ["O", 0.2464, 0.5931, 0.5283], ["Hf", 0.0144, 0.9348, 0.5152], ["Hf", 0.588, 0.9146, 0.9844], ["O", 0.9911, 0.925, 0.1265], ["O", 0.2614, 0.2278, 0.9687], ["O", 0.5425, 0.6116, 0.3496], ["N", 0.01, 0.5801, 0.6569], ["Hf", 0.6014, 0.3942, 0.0529], ["O", 0.0513, 0.3614, 0.7951], ["Hf", 0.904, 0.7792, 0.0387], ["Hf", 0.7423, 0.7588, 0.6717], ["Hf", 0.2044, 0.3241, 0.1199], ["Hf", 0.9207, 0.5278, 0.1819], ["N", 0.0614, 0.7696, 0.4411], ["O", 0.6339, 0.8757, 0.5814], ["O", 0.9612, 0.8493, 0.8802], ["O", 0.2548, 0.2324, 0.7488], ["Hf", 0.7535, 0.2205, 0.3072], ["O", 0.0063, 0.5421, 0.34], ["O", 0.5322, 0.5426, 0.127], ["Hf", 0.2551, 0.7684, 0.4809], ["Hf", 0.5907, 0.0059, 0.7181], ["O", 0.4031, 0.4121, 0.4866]]}, "structure_after_r2scan": {"lattice_angstrom": [[11.084, -0.176, 0.034], [-0.176, 11.017, -0.044], [0.034, -0.044, 11.258]], "sites_fractional": [["Hf", 0.6534, 0.6721, 0.2085], ["O", 0.2004, 0.7231, 0.8679], ["O", 0.8514, 0.4616, 0.4859], ["Hf", 0.9263, 0.4802, 0.7882], ["O", 0.5943, 0.5243, 0.611], ["O", 0.7994, 0.6058, 0.0621], ["O", 0.7597, 0.8951, 0.06], ["Mg", 0.3657, 0.6012, 0.2466], ["O", 0.6132, 0.0698, 0.8883], ["O", 0.872, 0.2249, 0.4419], ["O", 0.3894, 0.902, 0.4202], ["O", 0.1262, 0.3645, 0.5009], ["O", 0.7673, 0.085, 0.7202], ["O", 0.438, 0.6481, 0.7843], ["Hf", 0.6703, 0.51, 0.4378], ["Hf", 0.0934, 0.8019, 0.263], ["Mg", 0.1574, 0.4589, 0.6461], ["O", 0.3182, 0.4477, 0.7122], ["Hf", 0.6549, 0.441, 0.764], ["Hf", 0.1075, 0.2055, 0.8806], ["O", 0.8419, 0.7474, 0.2333], ["Hf", 0.4455, 0.6416, 0.9716], ["Hf", 0.9267, 0.0059, 0.7733], ["O", 0.0694, 0.4512, 0.0891], ["N", 0.3142, 0.2121, 0.2466], ["O", 0.5855, 0.7357, 0.0531], ["O", 0.2646, 0.4483, 0.2582], ["Hf", 0.5045, 0.2576, 0.5453], ["O", 0.4769, 0.2828, 0.0116], ["O", 0.0853, 0.1679, 0.0627], ["O", 0.9456, 0.9669, 0.3529], ["O", 0.7691, 0.5932, 0.7653], ["Hf", 0.372, 0.3526, 0.8596], ["Hf", 0.3088, 0.0581, 0.3699], ["O", 0.642, 0.3207, 0.4331], ["Hf", 0.7976, 0.93, 0.2401], ["N", 0.9117, 0.8321, 0.6492], ["O", 0.3025, 0.4995, 0.9436], ["Hf", 0.0301, 0.0815, 0.2032], ["Hf", 0.2777, 0.3412, 0.4036], ["O", 0.4026, 0.7493, 0.5963], ["Hf", 0.1644, 0.5988, 0.0024], ["Hf", 0.3459, 0.8066, 0.7645], ["Hf", 0.9791, 0.3624, 0.395], ["Mg", 0.7543, 0.1919, 0.8716], ["O", 0.661, 0.8506, 0.8036], ["Hf", 0.569, 0.9491, 0.4243], ["N", 0.4004, 0.9839, 0.7191], ["O", 0.1727, 0.9754, 0.264], ["Hf", 0.0483, 0.7403, 0.7644], ["Hf", 0.4725, 0.1667, 0.1619], ["Hf", 0.9421, 0.6308, 0.4978], ["Hf", 0.2602, 0.075, 0.6632], ["O", 0.183, 0.8179, 0.6631], ["O", 0.4911, 0.0926, 0.3314], ["O", 0.0423, 0.6836, 0.1237], ["O", 0.7154, 0.0462, 0.3593], ["O", 0.9262, 0.1501, 0.8827], ["O", 0.4303, 0.8273, 0.9247], ["O", 0.1852, 0.9889, 0.5074], ["O", 0.5798, 0.0968, 0.5584], ["O", 0.0868, 0.245, 0.2902], ["N", 0.3305, 0.1849, 0.5108], ["O", 0.7333, 0.3643, 0.9271], ["O", 0.8039, 0.3479, 0.7124], ["O", 0.5003, 0.0056, 0.1036], ["O", 0.8506, 0.109, 0.1894], ["Hf", 0.4117, 0.566, 0.6145], ["O", 0.2504, 0.7313, 0.3083], ["O", 0.9921, 0.6132, 0.9022], ["Mg", 0.839, 0.2024, 0.6081], ["O", 0.7661, 0.6715, 0.503], ["O", 0.6354, 0.8407, 0.2908], ["O", 0.8797, 0.3517, 0.2384], ["O", 0.3069, 0.6696, 0.0895], ["O", 0.5267, 0.3039, 0.7192], ["O", 0.6276, 0.2713, 0.183], ["O", 0.1152, 0.0416, 0.7901], ["O", 0.9738, 0.0833, 0.6153], ["O", 0.5352, 0.4789, 0.8978], ["O", 0.7419, 0.5239, 0.2699], ["O", 0.2532, 0.5872, 0.5236], ["Hf", 0.008, 0.9373, 0.5119], ["Hf", 0.5864, 0.9115, 0.983], ["O", 0.9848, 0.9091, 0.1347], ["O", 0.2481, 0.2831, 0.9787], ["O", 0.5443, 0.6122, 0.3506], ["N", 0.0139, 0.58, 0.6618], ["Hf", 0.6089, 0.4008, 0.0528], ["O", 0.0612, 0.3641, 0.7981], ["Hf", 0.8959, 0.7706, 0.0353], ["Hf", 0.7397, 0.7559, 0.6674], ["Hf", 0.1897, 0.3176, 0.1444], ["Hf", 0.9148, 0.5263, 0.1807], ["N", 0.0606, 0.7701, 0.4404], ["O", 0.6372, 0.8745, 0.5767], ["O", 0.9512, 0.8513, 0.8811], ["O", 0.2676, 0.2209, 0.7704], ["Hf", 0.7534, 0.2186, 0.3058], ["O", 0.0009, 0.5472, 0.3373], ["O", 0.5183, 0.5373, 0.1274], ["Hf", 0.2553, 0.768, 0.4867], ["Hf", 0.5931, 0.0034, 0.7164], ["O", 0.4233, 0.4157, 0.4791]]}, "run_times": ["r²SCAN and HSE06 on the channel's crystal in our DFT code (8 atoms): 8 s on 16 vCPUs (Intel Xeon).", "melt, quench and vibrations of the glass with PET-MAD, 6 runs (104 atoms): 2,683 to 4,597 s each on 4 vCPUs (AMD EPYC).", "r²SCAN relaxation of the glass in our DFT code, 6 runs (104 atoms): 285 to 1,896 s each on 16 vCPUs (Intel Xeon).", "levels of the glass in our DFT code, once with HSE06 and twice with dielectric-dependent PBE0, 6 runs (104 atoms): 720 to 945 s each on 16 vCPUs (Intel Xeon).", "melt and quench of the insulator on the channel with PET-MAD, 10 runs (275 atoms): 876 to 2,430 s each on 16 vCPUs (AMD EPYC, Intel Xeon).", "r²SCAN relaxation of the stack in our DFT code, 10 runs (371 atoms): 260 to 556 s each on 16 vCPUs (Intel Xeon)."]}